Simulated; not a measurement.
{"formula": "Hf2TiAg", "space_group": "P4/mmm", "property": "electric field gradients and quadrupole couplings", "method": {"name": "r²SCAN", "program": "dft", "known_error": "In our tests on 74 crystals, 83 quadrupole couplings of various elements lay typically 10% from the measured ones, and within 25% four times in five, though small ones can be far off."}, "notes": ["The gradients are for atoms at rest. Vzz is the tensor's principal value of largest size. A coupling is the size of eQVzz/h, for the isotope's tabulated quadrupole moment Q (Stone, IAEA, INDC(NDS)-0833, 2021).", "Spin–orbit coupling is left out, which can move the gradients at and beside Hf. In our tests it moved some heavy elements' by next to nothing, and Bi's in Bi₂Se₃ by over half."], "caution": "Some of these results are doubtful; see the notes after them.", "values": {"sites": {"Hf": {"Vzz_1e21_V_per_m2": 3.08, "asymmetry": 0.0, "isotope": "177Hf", "quadrupole_coupling_size_MHz": 251, "highest_NQR_line_MHz": 53.8}, "Ti": {"Vzz_1e21_V_per_m2": 0.32, "asymmetry": 0.0, "Vzz_axis": "along c", "isotope": "49Ti", "quadrupole_coupling_size_MHz": 1.94, "highest_NQR_line_MHz": 0.415}, "Ag": {"Vzz_1e21_V_per_m2": -4.68, "asymmetry": 0.0}}}, "structure": {"cell": {"a": 3.093, "c": 8.167}, "sites": [["Hf", "2g", 0, 0, 0.2464], ["Ti", "1c", 0.5, 0.5, 0], ["Ag", "1d", 0.5, 0.5, 0.5]], "relaxed_in": "r²SCAN", "starting_structure": "a calculated one from the Alexandria database"}, "ground_state": {"method": "r²SCAN", "program": "dft", "energy_above_hull_meV_per_atom": 62, "magnetic_order": "none"}, "notes_on_the_results": {"notes": ["At Hf and Ag, a coarser mesh of k-points may change the gradient by up to a quarter, or by 0.04 × 10²¹ V/m² where it is small."]}, "run_times": {"this_property": ["r²SCAN single point with electric field gradients (4 atoms, 12,960 k-points): 23 s on 16 vCPUs (AMD EPYC).", "r²SCAN single point with electric field gradients (4 atoms, 4,732 k-points): 32 s on 4 vCPUs (AMD EPYC).", "Together these used 8.3 vCPU-minutes."]}}